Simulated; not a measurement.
{"formula": "Pd7InBi2Sb2", "space_group": "C2/m", "property": "electric field gradients and quadrupole couplings", "method": {"name": "r²SCAN", "program": "our DFT code", "known_error": "In our tests on 74 crystals, 83 quadrupole couplings of various elements lay typically 10% from the measured ones, and within 25% four times in five, though small ones can be far off."}, "notes": ["The gradients are for atoms at rest. Vzz is the tensor's principal value of largest size. A coupling is the size of eQVzz/h, for the isotope's tabulated quadrupole moment Q (Stone, IAEA, INDC(NDS)-0833, 2021, and for Bi arXiv:2503.19488). A site's number counts its element's sites in the structure's order. The gradients are calculated with harder PAW data than usual, which can change the gradients at elements other than Bi by about a tenth.", "Spin–orbit coupling is left out, which can move the gradients at and beside In, Bi and Sb. In our tests it moved some heavy elements' by next to nothing, and Bi's in Bi₂Se₃ by over half."], "caution": "Some of these results are doubtful; see the notes after them.", "values": {"sites": {"Pd1": {"Vzz_1e21_V_per_m2": -4.85, "asymmetry": 0.0, "isotope": "105Pd", "quadrupole_coupling_size_MHz": 77.4, "highest_NQR_line_MHz": 23.2}, "Pd2": {"Vzz_1e21_V_per_m2": 4.46, "asymmetry": 0.94, "isotope": "105Pd", "quadrupole_coupling_size_MHz": 71.1, "highest_NQR_line_MHz": 19.0}, "Pd3": {"Vzz_1e21_V_per_m2": 3.62, "asymmetry": 0.29, "isotope": "105Pd", "quadrupole_coupling_size_MHz": 57.8, "highest_NQR_line_MHz": 17.1}, "In": {"Vzz_1e21_V_per_m2": null}, "Bi": {"Vzz_1e21_V_per_m2": -20.8, "asymmetry": 0.05, "Vzz_axis": "at 30° to its shortest bond (to Pd)", "isotope": "209Bi", "quadrupole_coupling_size_MHz": 212, "highest_NQR_line_MHz": 35.3}, "Sb": {"Vzz_1e21_V_per_m2": -16.4, "asymmetry": 0.03, "isotope": "121Sb", "quadrupole_coupling_size_MHz": 216, "highest_NQR_line_MHz": 64.7}}}, "structure": {"cell": {"a": 5.722, "b": 5.73, "c": 15.166, "beta": 96.35}, "sites": [["Pd", "2a", 0, 0, 0], ["Pd", "4i", 0.1329, 0, 0.4177], ["Pd", "8j", 0.2112, 0.2501, 0.868], ["In", "2b", 0, 0.5, 0], ["Bi", "4i", 0.3666, 0, 0.59], ["Sb", "4i", 0.0712, 0, 0.2427]], "relaxed_in": "r²SCAN", "starting_structure": "a calculated one from the Alexandria database"}, "ground_state": {"method": "r²SCAN", "program": "our DFT code", "energy_above_hull_meV_per_atom": 72, "magnetic_order": "none"}, "notes_on_the_results": {"notes": ["In 10²¹ V/m², Vzz comes out as −0.38 (asymmetry 0.68) at In. That isn't given as a value, since it changes much with the k-points.", "By Löwdin's projections, Bi's p orbital along the axis of Vzz holds 1.09 electrons, and the two across it 0.99 each on average. These counts move charge from anions to cations, so they compare only between sites with like neighbours, and to about 0.03 electron. In our tests an imbalance of under 0.2 electron followed the gradient poorly.", "The gradient at Pd1, Pd2 and Pd3 is what is left of large parts that cancel. In our repeats of gradients over 0.3 × 10²¹ V/m² that passed our other checks, our DFT code's and VASP's sizes differed by over a quarter at 3 of 36 sites of Pd and 12 of 55 of Pt.", "At Pd1, Pd2, Pd3 and Sb, a coarser mesh of k-points may change the gradient by up to a quarter, or by 0.04 × 10²¹ V/m² where it is small.", "Where the asymmetry is near 1, Vzz's sign and axis say little."]}, "run_times": {"this_property": ["Our DFT code, r²SCAN single point with electric field gradients, 2 runs (12 atoms, 800 eV cutoff): 23 s (405 k-points) and 48 s (864 k-points) on 16 vCPUs (AMD EPYC).", "Our DFT code, r²SCAN single point (12 atoms, 405 k-points): 17 s on 16 vCPUs (AMD EPYC).", "Together these used 23 vCPU-minutes."]}}